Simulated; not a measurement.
{"formula": "MgPdIr2O6", "space_group": "Cmmm", "property": "electric field gradients and quadrupole couplings", "method": {"name": "r²SCAN", "program": "dft", "known_error": "These runs use the DFT code's usual PAW data, as the ground state did."}, "notes": ["The gradients are for atoms at rest. Vzz is the tensor's principal value of largest size. A coupling is the size of eQVzz/h, for the isotope's tabulated quadrupole moment Q (Stone, IAEA, INDC(NDS)-0833, 2021). A site's number counts its element's sites in the structure's order.", "Spin–orbit coupling is left out, which can move the gradients at and beside Ir. In our tests it moved some heavy elements' by next to nothing, and Bi's in Bi₂Se₃ by over half.", "The gradients are those of the magnetic state, whose order, uneven filling of the orbitals or slight distortion can give a site a gradient or an asymmetry that the structure's symmetry forbids. Where it makes a site's atoms differ, the largest is given. An NQR line leaves out the hyperfine field of that order, which would split it.", "The gradient at Ir depends on how its open d shell is filled, which spin–orbit coupling, left out here, can change. In our tests on four salts of Fe with nearly degenerate d orbitals, the splittings were mostly 1.6 to 3 times too large.", "The remaining notes are on the crystal's structure and ground state.", "Without a U, r²SCAN can turn an insulating oxide or halide with moments into a metal.", "The magnetic orders were compared without spin–orbit coupling, which is strong on Ir, and can change which is lowest.", "r²SCAN can give a metal moments that are too large, or that the real one lacks, and can choose the wrong order."], "caution": "Some of these results are doubtful; see the notes after them.", "structure": {"cell": {"a": 7.082, "b": 9.921, "c": 3.177}, "sites": [["Mg", "2a", 0, 0, 0], ["Pd", "2b", 0.5, 0, 0], ["Ir", "4f", 0.25, 0.25, 0.5], ["O", "4j", 0, 0.1515, 0.5], ["O", "8p", 0.2057, 0.3674, 0]], "relaxed_in": "r²SCAN", "starting_structure": "a calculated one from the Open Quantum Materials Database"}, "values": {"sites": {"Mg": {"Vzz_1e21_V_per_m2": 2.13, "asymmetry": 0.15, "isotope": "25Mg", "quadrupole_coupling_size_MHz": 10.3, "highest_NQR_line_MHz": 3.07}, "Pd": {"Vzz_1e21_V_per_m2": null}, "Ir": {"Vzz_1e21_V_per_m2": 11.2, "asymmetry": 0.88, "Vzz_axis": "at 88° to its shortest bond (to O)", "isotope": "191Ir", "quadrupole_coupling_size_MHz": 220, "highest_NQR_line_MHz": 124}, "O1": {"Vzz_1e21_V_per_m2": -7.46, "asymmetry": 0.91, "isotope": "17O", "quadrupole_coupling_size_MHz": 4.62, "highest_NQR_line_MHz": 1.24}, "O2": {"Vzz_1e21_V_per_m2": -7.8, "asymmetry": 0.13, "isotope": "17O", "quadrupole_coupling_size_MHz": 4.83, "highest_NQR_line_MHz": 1.44}}}, "ground_state": {"method": "r²SCAN", "program": "dft", "energy_above_hull_meV_per_atom": 91, "magnetic_order": "ferromagnetic"}, "notes_on_the_results": {"notes": ["In 10²¹ V/m², Vzz comes out as +6.29 (asymmetry 0.28) at Pd. That isn't given as a value, since it's what is left of large parts that cancel, on which our codes have disagreed.", "By Löwdin's projections in the DFT code, Ir's d orbitals hold 7.04 electrons, and dxy + dx²−y² − (dxz + dyz)/2 − dz² is +0.06, with z along the axis of Vzz. These counts move charge from anions to cations, so they compare only between sites with like neighbours, and to about 0.03 electron. A positive imbalance makes Vzz more positive, but uneven p orbitals, which aren't counted, often outweigh it.", "The gradient at Ir is less sure than the known error says.", "At Mg, O1 and O2, a coarser mesh of k-points may change the gradient by up to a quarter, or by 0.04 × 10²¹ V/m² where it is small.", "Where the asymmetry is near 1, Vzz's sign and axis say little."]}, "run_times": {"this_property": ["r²SCAN single point with electric field gradients (10 atoms, 3,456 k-points, spin-polarised): 1.9 min on 16 vCPUs (Intel Xeon).", "r²SCAN single point with electric field gradients on a coarser k-mesh as a check (10 atoms, 1,620 k-points, spin-polarised): 70 s on 4 vCPUs (Intel Xeon).", "r²SCAN single point (10 atoms, 768 k-points, spin-polarised): 28 s on 16 vCPUs (AMD EPYC).", "Together these used 42 vCPU-minutes."]}}